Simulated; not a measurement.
{"title": "Selective deposition: a molecule's loss from a full layer of BuPO₃H₂ [butylphosphonic acid] on a disordered RuO₂ layer on Ru(0001), with 3.8 OH per nm² (a model of ruthenium's native oxide), by H₂ [hydrogen]", "notation": "A star marks what is bound to the surface. Where an atom or a bond is called the face's, it may be the layer's.", "scope": "Only a few sorts of loss were searched, and “the by-product” is whatever leaves the layer. The co-reactant has to react within the layer. Any that splits elsewhere on the metal and diffuses in is left out. No other isomer of what leaves was searched.", "series": [{"series": "Selective deposition: a molecule's loss from a layer of BuPO₃H₂ [butylphosphonic acid] on each surface, by H₂ [hydrogen]", "what_changes": "the surface"}, {"series": "Selective deposition: a molecule's loss from a layer of each inhibitor on a disordered RuO₂ layer on Ru(0001), with 3.8 OH per nm² (a model of ruthenium's native oxide), by H₂ [hydrogen]", "what_changes": "the inhibitor"}, {"series": "Selective deposition: a molecule's loss from a layer of BuPO₃H₂ [butylphosphonic acid] on a disordered RuO₂ layer on Ru(0001), with 3.8 OH per nm² (a model of ruthenium's native oxide), by each co-reactant", "what_changes": "the co-reactant"}], "method": {"slab": "The slab has 3 atomic layers of the metal, of which the lowest is held at the bulk's places, under 16 formula units of RuO₂ that a learned potential cooled from 1400 K. r²SCAN+rVV10 chose the places of three split water molecules, and then relaxed shaken forms and the potential's annealed ones, until 60 further shakes gained under 0.02 eV. It carries a layer of PC₄H₁₀O₃ from BuPO₃H₂, held by O–Ru bonds, in place of some of the face's OH (BuPO₃H₂ + OH* → PC₄H₁₀O₃* + H₂O), with 6 in the cell, or 3.8 per nm². Learned potentials proposed that packing, and it's full by our own criterion. For each sort of loss up to three molecules were tried, from the half that the potential finds better held (or the nearest pairs, for a disulfide), and the easiest is given. A weaker one may go sooner, and the last ones later. For this record DFT relaxed all but the 25 held atoms of the slab's 228 (Ru₉₁P₆C₂₄H₆₀O₄₇), in a periodic cell of 13.49 by 13.49 Å at 120° (1.57 nm²) that is 32.5 Å high.", "dft": "Plane-wave PAW DFT, with a cutoff of 540 eV (around which the plane waves fade out), the single k-point (0.25, 0.25), Gaussian smearing of 0.2 eV and a dipole correction. Each gas is one molecule in a box, at the same cutoff. Structures were converged on r²SCAN+rVV10's own forces, to 0.03 eV/Å unless a doubt says otherwise, by our optimiser, in which a learned potential only chooses the next point. Each energy is then a single point with a search for lower electronic states, magnetic ones included. The values in optB88-vdW, rev-vdW-DF2 and RPBE are such single points on r²SCAN+rVV10's structures, and not those methods' own minima or saddles. RPBE has no dispersion term, so can put a state that dispersion binds, as it does a large adsorbed molecule, far too high.", "search_for_poses": "The bound state is the lowest unreacted one that the searches for reactions met, so only places near the reacting sites were tried.", "search_for_reactions": "The sorts of reaction were chosen by rule, from the molecule's groups and the face's sites. Each was searched with the potential PET-MAD (PET-MAD-S 1.6, learned from r²SCAN without spin), with D3(BJ) added, from many docked starts at a few sites of each kind, by climbing from half-made bonds and by driving them. DFT followed the likeliest paths of the likeliest sorts, going by their tops and by how firmly their products are held. A product is its own path's, where one was joined, and a lower one may lie at another site. A saddle has a negative curvature in DFT, and was followed down on both sides unless its outcome says otherwise. No barrier was searched for between the gas, the bound state and a path's own start. A lower path, or another reaction altogether, may exist.", "warnings": "The optimiser's points go through the program's interface for dynamics, which can warn of a trajectory's energy whenever the search jumps to an unrelated structure. A real change of electronic state at a given structure shows against its single point, and is then listed as a doubt.", "states": "All of these are r²SCAN+rVV10's, unless a key names another method. An atom's number is its place in the cell, and a bonded neighbour is any atom within about 1.3 times the sum of the covalent radii, which at a saddle can be a mere contact. An imaginary wavenumber is from DFT's curvature along a direction that the optimiser's model gave, so its size is a lower limit. Atoms' moments are Hirshfeld's. Where a molecule has no bound empty level, its LUMO is a state of its box. The dipole is the whole cell's, and is positive where its positive end is on top. Lists of vibrations hold the other atoms still, and so can give a smaller imaginary one. Positions are those of the molecule and the atoms that hold it, with the vacuum along +z."}, "known_errors": ["This method's transition states missed our check against measurements: r²SCAN+rVV10 put 18 of 19, mostly of small molecules on silicon and metals, lower against the gas than experiments do, and was off by 0.38 eV on average (76% of their mean size, or 3.7 decades in a rate at 250 °C), and rev-vdW-DF2 by 0.30 eV (59%). A second check judged r²SCAN+rVV10's mean errors by pass marks that we fixed beforehand. Its measurements are mostly of small molecules, and its desorptions mostly of weakly bound ones, near 200 K. The 55 free-energy barriers to desorption from metals were 22% off, mostly too high, which passes, but is no better than guessing one value for all (rev-vdW-DF2 was 30% off, mostly too low, and misses). Without Au and Ag r²SCAN+rVV10's error is 32%, which would miss. The 31 on bare oxides and graphite were 18% off, which passes (rev-vdW-DF2 was 29% off, and misses). The 20 prefactors of desorption were 1.5 decades off, mostly too high, which only just passes, but is no better than guessing one value for all. The 16 free-energy barriers to a first reaction on metals were 26% off, mostly too low, which misses (rev-vdW-DF2 was 26% off, mostly too low, and misses). The 14 free-energy barriers to a layer's decomposition on metals were 51% off, mostly too high, which misses, and is no better than guessing one value for all (rev-vdW-DF2 was 50% off, and misses). The worst was four times too high, in a perfect layer that left its fragments no free site, and 3 more layers gave no value. The 10 chances that a precursor reacts at a collision were 4.2 decades off, too high in 8, which misses, and is no better than guessing one value for all (rev-vdW-DF2 was 4.0 decades off, too high in 8, and misses). About half of those references are our estimates from the dose that saturates a face, whereas the calculation is for its best site. The 12 chances that H₂ or CH₄ reacts at a collision with a metal were 1.6 decades off, too high in 12, which passes (rev-vdW-DF2 was 1.0 decades off, too high in 10, and passes). The 43 full layers' densities were 27% off, which misses. On metals the outcome was right for 42 of 43 molecules that react on heating, and 18 of 27 that leave whole, which misses. Another 5 of its slowest cases hadn't ended. No rate was checked for a precursor of Mo, Ru or Hf, on a native oxide, or for any precursor on a layer.", "Outside the rates, energies are electronic ones, extrapolated to no smearing, with no zero-point, thermal or entropy terms and no spin–orbit coupling. They hold for this slab and coverage, and the slab's size wasn't varied for this case.", "The layer is one small, perfect patch, and its neighbours' rearranging adds noise to every energy. A molecule beside a gap, a step or an earlier loss may go much sooner. One that has made further bonds to the face or to its neighbours, which this layer leaves out, may go much later.", "These are calculated steps on ideal slabs, and no forecast of whether or where a film grows, even where the methods agree. A rule that we built on such steps called 22 of 50 published cases of selective deposition rightly (44%), where always saying “no selectivity” gets 25."], "doubts": ["Some of these results are doubtful; see the notes after them."], "binding": {"reference": "The binding counts from another form of the surface, 0.15 eV below the prepared one in r²SCAN+rVV10, which was met in this search, so that the surface's own rearrangement isn't taken for binding. “The surface alone” below is that form, whose levels and dipole can differ from the prepared one's.", "value": {"quantity": "adsorption energy, which is negative where it binds. With its sign turned it's the barrier to desorption, if none lies in the way of adsorption"}, "held_by": "no bond or hydrogen bond, going by distances", "shortest_distances_Å": {"its H to the face's O": 2.51}, "states": {"the surface alone": {"bonded_neighbours_Å": {"O100": "Ru113 1.96, Ru84 1.96, Ru101 2.08", "O216": "P215 1.54, Ru116 2.06"}, "bader_charges_e": {"O100": -0.89, "O216": -1.42}, "moments_muB": {"cell": -3.87, "O100": -0.02, "O216": -0.02}, "work_function_eV": 5.07, "cell's_moment_by_method_muB": {"r²SCAN+rVV10": 3.9, "rev-vdW-DF2": 0.0, "optB88-vdW": 0.0, "RPBE": 0.0}, "dipole_e_Å": 0.17}, "the free molecule": {"bonded_neighbours_Å": {"H229": "H230 0.74", "H230": "H229 0.74"}, "bader_charges_e": {"H229": 0.0, "H230": 0.0}, "homo_lumo_gap_eV": {"r²SCAN+rVV10": 10.91}}, "the bound molecule": {"bonded_neighbours_Å": {"O100": "Ru84 1.96, Ru113 1.96, Ru101 2.08", "O216": "P215 1.54, Ru116 2.06", "H229": "H230 0.74", "H230": "H229 0.74"}, "bader_charges_e": {"O100": -0.89, "O216": -1.42, "H229": 0.0, "H230": 0.01, "sum over the atoms from the gas": 0.0}, "moments_muB": {"cell": -3.84, "O100": -0.02, "O216": -0.02, "H229": 0.0, "H230": 0.0}, "work_function_eV": 5.07, "dipole_e_Å": 0.17}}, "vibrations": {"method": "r²SCAN+rVV10, harmonic, with imaginary wavenumbers written as negative", "moving_atoms": "H2", "zero_point_energy_less_the_reactants_eV": 0.09, "wavenumbers_per_cm": [4386, 371, 311, 303, 234, 218]}, "positions_Å": "Ru84 10.56 8.17 12.67; O100 10.07 6.62 13.76; Ru101 8.16 6.01 13.19; Ru113 11.23 5.38 12.78; Ru116 11.77 2.00 13.95; P215 9.73 1.57 16.23; O216 11.10 2.19 15.89; H229 10.56 5.44 15.92; H230 10.73 4.72 16.03"}, "notes_on_the_binding": ["In optB88-vdW the atoms' moments differ much from r²SCAN+rVV10's in the surface alone and the bound molecule.", "In rev-vdW-DF2 the atoms' moments differ much from r²SCAN+rVV10's in the surface alone and the bound molecule.", "In RPBE the atoms' moments differ much from r²SCAN+rVV10's in the surface alone and the bound molecule."], "notes_on_the_results": {"doubts": ["This is one patch of 1.6 nm², whose sites differ from each other and from other patches', and it has many forms of much the same energy. Its thickness and oxygen content were set, and not calculated. In r²SCAN+rVV10 some of its Ru have weak moments, which weren't checked against a measurement.", "The layer is crowded, in that its weakest molecule gains 1.0 eV less than a lone one in r²SCAN+rVV10. Any one molecule's loss can relieve that, so a fast loss may only thin the layer."]}, "run_times": ["r²SCAN+rVV10 relaxation, with the learned potential PET-MAD choosing the steps, 8 runs (211 to 230 atoms): 1,784 to 5,279 s each on 16 vCPUs (AMD EPYC, Intel Xeon).", "r²SCAN+rVV10 single point, with a search for lower electronic states, 10 runs (211 to 230 atoms): 1,514 to 4,345 s each on 16 vCPUs (AMD EPYC, Intel Xeon).", "r²SCAN+rVV10 relaxation of a molecule in the DFT code, with the learned potential PET-MAD choosing the steps, 2 runs (2 to 19 atoms): 13 to 28 s each on 8 vCPUs (AMD EPYC).", "r²SCAN+rVV10 single point of a molecule in the DFT code, with a search for lower electronic states, 2 runs (2 to 19 atoms): 18 to 41 s each on 8 vCPUs (AMD EPYC).", "search for the step's paths with the learned potential PET-MAD and D3(BJ) (230 atoms): 8,938 s on 32 vCPUs (AMD EPYC).", "r²SCAN+rVV10 search for saddles and their ends in the DFT code, with the learned potential PET-MAD choosing the steps (230 atoms): 54,412 s on 16 vCPUs (Intel Xeon).", "search for the lowest product with the learned potential PET-MAD and D3(BJ) (230 atoms): 870 s on 32 vCPUs (Intel Xeon).", "r²SCAN+rVV10 search near a path's top in the DFT code, with the learned potential PET-MAD choosing the steps, 2 runs (230 atoms): 5,102 to 10,587 s each on 16 vCPUs (Intel Xeon).", "rev-vdW-DF2 single point, with a search for lower electronic states, 4 runs (211 to 230 atoms): 585 to 1,390 s each on 16 vCPUs (AMD EPYC, Intel Xeon).", "optB88-vdW single point, with a search for lower electronic states, 4 runs (211 to 230 atoms): 694 to 2,879 s each on 16 vCPUs (AMD EPYC, Intel Xeon).", "RPBE single point, with a search for lower electronic states, 4 runs (211 to 230 atoms): 913 to 1,331 s each on 16 vCPUs (AMD EPYC, Intel Xeon).", "anneals by molecular dynamics, and relaxations with a learned potential, and not DFT (211 atoms): 72 s on one shared H100.", "rev-vdW-DF2 single point of a molecule in the DFT code, with a search for lower electronic states, 2 runs (2 to 19 atoms): 10 to 27 s each on 8 vCPUs (AMD EPYC).", "optB88-vdW single point of a molecule in the DFT code, with a search for lower electronic states, 2 runs (2 to 19 atoms): 10 to 27 s each on 8 vCPUs (AMD EPYC).", "RPBE single point of a molecule in the DFT code, with a search for lower electronic states, 2 runs (2 to 19 atoms): 6 to 16 s each on 8 vCPUs (AMD EPYC).", "r²SCAN+rVV10 force constants by finite differences in the DFT code, 6 runs (228 to 230 atoms): 2,962 to 12,257 s each on 16 vCPUs (AMD EPYC, Intel Xeon).", "r²SCAN+rVV10 force constants by finite differences in the DFT code, 2 runs (2 to 19 atoms): 25 to 1,004 s each on 8 vCPUs (AMD EPYC, Intel Xeon).", "a run of the DFT code that needed more memory, 2 runs (211 to 230 atoms): 4,962 to 6,152 s each on 16 vCPUs (AMD EPYC, Intel Xeon).", "r²SCAN+rVV10 force constants by finite differences in the DFT code, 2 runs (211 to 230 atoms): 1,950 to 5,641 s each on 32 vCPUs (AMD EPYC)."]}